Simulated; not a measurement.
{"formula": "NbNi3Pd2", "space_group": "Cmmm", "property": "relaxed structure and formation energy", "method": {"name": "r²SCAN", "program": "dft", "known_error": "On alloys and other crystals with few anions or none in our tests, it missed measured formation enthalpies by 0.05 eV per atom and volumes by 1.5% on average. Its competing phases and elements may have used any of our builds. Put on one zero, their energies agreed within 0.13 meV per atom in nine of ten, but about one magnetic run in fifty ended in another state."}, "notes": ["A learned potential took the relaxation's first steps, and DFT finished it. No distortion of lower symmetry was looked for, except any that an order of spins or orbitals brings, so the crystal may be unstable against one.", "The hull is built from a list of measured and predicted phases of these elements, in the same method. Most of those were relaxed by a learned potential and then loosely by DFT, which in a few left the potential's cell as it was.", "In our tests the cohesive energies of 22 transition metals missed by 0.4 eV per atom on average, and a compound carries its elements' errors in proportion.", "The states at the Fermi level are averaged over about 0.1 eV.", "A label such as Ni1 counts that element's sites, in the structure's order.", "The formation energy is relative to bcc Nb, ferromagnetic fcc Ni and fcc Pd (ferromagnetic in r²SCAN, unlike the real metal; the moments lower that metal by about 10 meV per Pd atom).", "Our list of phases has no other structure of this formula, so none was compared."], "structure": {"cell": {"a": 3.806, "b": 11.273, "c": 3.65}, "sites": [["Nb", "2a", 0, 0, 0], ["Ni", "2c", 0.5, 0, 0.5], ["Ni", "4j", 0, 0.1633, 0.5], ["Pd", "4i", 0, 0.3365, 0]], "relaxed_in": "r²SCAN", "before_relaxation": {"source": "a calculated one from the Alexandria database", "space_group": "Cmmm", "cell": {"a": 3.853, "b": 11.419, "c": 3.688}, "sites": [["Nb", "2a", 0, 0, 0], ["Ni", "2c", 0.5, 0, 0.5], ["Ni", "4j", 0, 0.1633, 0.5], ["Pd", "4i", 0, 0.3365, 0]]}}, "values": {"formation_energy_eV_per_atom": -0.189, "energy_above_hull_meV_per_atom": 111, "cohesive_energy_eV_per_atom": 4.95, "band_gap_eV": 0.0, "states_at_fermi_level_per_eV_per_atom": 0.6, "unenhanced_sommerfeld_coefficient_mJ_per_K2_per_mol_of_atoms": 1.4, "density_g_per_cm3": 10.22, "volume_Å3_per_atom": 13.05, "magnetic_order": "none", "dimensions_of_bonding": 3, "is_polar": false, "nearest_neighbours_Å": {"Nb–Ni": 2.59, "Ni–Pd": 2.59}, "neighbours": {"Nb": "8 Ni (4 at 2.59 and 4 at 2.64 Å) and 4 Pd at 2.65 Å [cuboctahedron]", "Ni1": "4 Pd at 2.59 Å, 4 Nb at 2.64 Å and 4 Ni at 2.65 Å [cuboctahedron]", "Ni2": "2 Nb at 2.59 Å, 6 Pd (4 at 2.64 and 2 at 2.67 Å) and 4 Ni (2 at 2.65 and 2 at 2.73 Å) [cuboctahedron]", "Pd": "8 Ni (2 at 2.59, 4 at 2.64 and 2 at 2.67 Å), 2 Nb at 2.65 Å and 2 Pd at 2.72 Å [cuboctahedron]"}, "shortest_distances_of_other_pairs_Å": {"Nb–Nb": 3.65}, "lowest_mixture_of_other_formulas": [{"formula": "NbNi4Pd", "space_group": "F-43m", "share_of_atoms": 0.75, "formation_energy_eV_per_atom": -0.281, "structure_is_from": "Alexandria"}, {"formula": "NbPd5", "space_group": "Cmmm", "share_of_atoms": 0.25, "formation_energy_eV_per_atom": -0.357, "structure_is_from": "Alexandria"}], "energy_above_that_mixture_meV_per_atom": 111}, "notes_on_the_results": {"notes": ["No lower state came from starting with parallel or opposed spins."]}, "run_times": {"relaxation_and_ground_state": ["The learned potential PET-OMat, first guess at the structure, which DFT may not use (6 atoms): 13 s on 4 vCPUs (AMD EPYC).", "r²SCAN single point, 9 runs (6 atoms): from 13 s (560 k-points, light settings) to 38 s (560 k-points, spin-polarised, light settings) on 4 vCPUs (Intel Xeon), summing to 3.7 min.", "r²SCAN single point, 3 runs (12 atoms, spin-polarised, light settings): from 8 s (300 k-points) to 20 s (280 k-points) on 16 vCPUs, summing to 44 s.", "r²SCAN relaxation (6 atoms, 480 k-points, 6 steps): 41 s on 4 vCPUs (Intel Xeon).", "r²SCAN single point with band energies (6 atoms, 560 k-points, bands at 415 k-points): 8 s on 16 vCPUs (Intel Xeon).", "Together these used 32 vCPU-minutes."]}}